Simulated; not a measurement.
{"material": "amorphous SiO₂/largely crystalline HfO₂ with an oxide layer of 75% Ba and 25% W", "family": "dipole layers between amorphous silica and largely crystalline hafnia", "design": {"dopant": "W", "codopant": "Ba", "share": 75}, "added_cations_1e14_per_cm2": {"Ba": 5.44, "W": 1.81}, "method": "Learned potentials made this structure. NEP89 quenched the two films, and PET-MAD relaxed them, and then, with every mass set to 25 u, melted the middle of the stack at 5000 K, held it at 3200 K for 4.5 ps, cooled it to 1400 K in 9 ps and then to 100 K, and relaxed it. r²SCAN at 500 eV (PAW, Γ point, dipole correction) then relaxed it for up to 12 steps, towards 0.12 eV/Å. Atoms tagged 0 stayed where the potentials put them, and those tagged 2 moved as one body. The undoped stacks' and crystalline oxides' values were calculated beforehand in the DFT code, with the same PAW files. A threshold shift is the vacuum step of a blank, which is the same stack with a layer of HfO₂, less this stack's.", "check_against_measurements": "This method missed its check: for six elements, differences between mean shifts were 0.32 V off, where 0.25 was allowed and predicting no change gives 0.44. That supports a large change's direction, and not its size. The other quantities are unchecked. No measured shift was compared for Ba. No measured shift was compared for W.", "limits": "There is no silicon channel, gate metal or fixed charge, and the layer was put at the interface by hand. The potentials have no explicit long-range electrostatics. PET-MAD's energies favour large dipoles more than r²SCAN's do, so it probably exaggerates differences between layers. The slab's free faces can set its gap. The melt's height is fixed by an assumed volume for each oxide, which the added thickness mostly repeats.", "note": "This is one small glass. Its step scatters from glass to glass by 0.6 to 1.2 V, depending on the layer, so only the mean of many is a prediction. A state's shares are as the DFT code divides it among the atoms, and another division would give other shares.", "zero_of_the_shifts": "The blank only adds HfO₂ to HfO₂, which should shift nothing, yet its vacuum step lies 0.26 ± 0.05 V from that of the stack with no layer, for an unknown cause. So the zero of these shifts is unsure by about that much, and those from the blank were mostly more negative than the measured ones.", "threshold_shift_of_all_cells_V": {"mean": -1.109, "standard_error": 0.077, "cells": 126, "mean_from_the_stack_with_no_layer": -0.844}, "r2SCAN": {"vacuum_step_hafnia_less_silica_eV": -0.232, "slab_gap_eV": 2.916, "highest_filled_state_shares": {"O": 0.95, "Si": 0.0, "Hf": 0.05, "Ba": 0.0, "W": 0.0}, "lowest_empty_state_shares": {"O": 0.41, "Si": 0.01, "Hf": 0.04, "Ba": 0.01, "W": 0.53}, "threshold_shift_V": -1.338, "largest_force_left_eV_per_angstrom": 0.749, "dopants": {"Ba": {"effective_coordination_number": 5.62, "oxygen_bond_angstrom": 2.712, "share_of_its_oxygens_on_Si": 0.56, "share_of_its_oxygens_on_Hf": 0.38}, "W": {"effective_coordination_number": 3.92, "oxygen_bond_angstrom": 1.798, "share_of_its_oxygens_on_Si": 0.25, "share_of_its_oxygens_on_Hf": 0.25}}, "Si_O_Si_bridges": 42, "oxygens_on_one_Si": 12, "O_O_bonds": 0}, "structure_from_the_learned_potentials": {"cell_angstrom": [10.5, 10.5, 30.0], "elements": "O Si Si O O Si Si O O Si O O O O O O Si Si O O O O O Si O O O O O Si O O Si Si Si O O O O O Si O Si O O Si O Si O O O O O O Si Si Si O Si O Si O O O O O Si Si Si O O O O O O O Hf O O Hf Hf O Hf O Hf O O Hf O O O Hf O O Hf O Hf O O Hf O O O O Hf O O O Hf Hf O O O Hf O Hf O Hf O O O Hf O Hf O Hf O O O Hf O O Hf O O Hf O Hf O O O Hf O O Ba O Ba Ba Ba Ba O O O O W O O O O W O Ba O O", "tags": "01110110100100100000110011110000010110001101001101000110001101001101100012212112121121211212222111121122221221122221211121122112121112212211212211111111111111111111", "positions_angstrom": [[3.617, 1.126, 7.409], [9.116, 5.102, 15.041], [8.138, 2.417, 16.201], [8.224, 0.983, 10.366], [2.63, 7.328, 5.582], [6.37, 6.304, 12.402], [2.56, 3.846, 12.448], [6.095, 4.151, 5.819], [7.898, 6.929, 12.491], [1.507, 3.139, 6.205], [9.418, 0.23, 6.036], [0.265, 1.293, 9.913], [2.141, 4.634, 5.966], [0.182, 6.115, 6.028], [5.996, 3.032, 10.247], [10.441, 2.784, 5.873], [6.279, 2.517, 6.009], [1.749, 6.162, 6.358], [7.219, 9.412, 6.888], [8.988, 1.961, 7.959], [1.527, 2.876, 11.663], [8.462, 3.592, 15.149], [2.459, 2.173, 5.308], [8.832, 9.543, 6.989], [6.483, 4.652, 12.442], [1.71, 0.245, 11.941], [1.378, 7.826, 9.843], [0.01, 7.376, 12.881], [9.32, 8.074, 6.592], [2.61, 7.685, 8.678], [4.846, 8.746, 6.349], [6.202, 2.205, 7.608], [6.778, 5.261, 6.81], [9.065, 8.052, 12.244], [9.443, 6.507, 6.964], [1.843, 5.313, 12.642], [6.066, 2.006, 12.549], [1.699, 2.822, 7.8], [9.465, 6.393, 8.596], [7.808, 2.2, 5.558], [0.262, 5.788, 12.499], [5.891, 6.54, 10.841], [3.26, 8.761, 6.125], [10.478, 5.722, 10.894], [5.09, 1.649, 5.293], [9.194, 1.832, 6.334], [2.898, 1.543, 9.875], [1.575, 1.389, 10.875], [9.324, 9.931, 8.487], [9.402, 8.096, 10.645], [3.969, 6.852, 8.991], [2.619, 8.9, 7.603], [6.53, 4.688, 8.309], [8.66, 9.411, 12.95], [5.658, 3.378, 11.858], [3.077, 2.262, 8.436], [6.088, 8.315, 7.255], [6.265, 6.781, 6.765], [10.36, 7.02, 9.872], [1.43, 4.025, 18.828], [3.602, 1.123, 5.778], [4.053, 3.831, 11.857], [8.343, 5.433, 6.465], [1.749, 6.509, 7.966], [0.821, 2.27, 16.006], [9.839, 4.937, 13.524], [5.746, 3.326, 8.686], [9.321, 0.923, 9.218], [5.034, 7.587, 10.004], [5.972, 8.356, 8.888], [3.092, 10.142, 5.275], [4.138, 3.494, 8.536], [6.98, 1.242, 19.132], [0.25, 7.847, 22.701], [0.298, 9.598, 24.656], [6.271, 9.709, 21.042], [1.664, 9.596, 23.181], [4.156, 4.296, 18.809], [6.539, 2.267, 16.407], [6.913, 2.589, 23.2], [5.742, 7.836, 20.382], [5.502, 0.844, 22.711], [8.108, 2.886, 19.596], [1.475, 1.165, 18.64], [9.505, 4.34, 24.292], [7.424, 9.663, 17.422], [8.357, 9.594, 24.721], [0.485, 4.249, 20.533], [7.968, 6.136, 15.342], [8.024, 4.339, 22.913], [6.808, 4.353, 18.983], [6.913, 6.09, 23.199], [3.1, 9.594, 24.716], [8.359, 6.094, 24.721], [1.664, 2.595, 23.178], [4.025, 8.679, 19.692], [2.52, 7.608, 20.45], [7.984, 8.069, 19.934], [2.764, 3.301, 14.005], [6.916, 9.591, 23.195], [1.566, 9.522, 20.954], [6.765, 6.026, 21.037], [5.543, 2.59, 24.672], [5.497, 4.339, 22.713], [1.663, 6.096, 23.181], [2.779, 7.847, 22.897], [9.617, 0.214, 19.265], [8.028, 7.841, 22.908], [9.503, 7.842, 24.291], [5.248, 4.566, 20.499], [6.119, 6.886, 18.542], [5.499, 7.835, 22.713], [8.358, 2.589, 24.725], [9.505, 0.843, 24.29], [5.544, 6.088, 24.672], [10.3, 1.021, 17.401], [0.248, 4.345, 22.7], [5.56, 1.056, 20.564], [4.997, 9.907, 16.202], [3.508, 2.444, 16.786], [0.3, 2.596, 24.657], [2.996, 2.719, 19.108], [6.758, 2.713, 21.121], [4.246, 4.344, 24.293], [5.542, 9.592, 24.662], [8.942, 8.955, 18.401], [1.448, 5.986, 21.076], [2.781, 0.844, 22.895], [10.436, 9.649, 17.072], [4.246, 7.843, 24.293], [4.174, 6.346, 20.744], [1.367, 7.6, 15.911], [0.559, 0.809, 20.554], [2.777, 4.348, 22.897], [0.299, 6.094, 24.658], [5.948, 0.575, 17.39], [0.252, 0.849, 22.699], [4.248, 0.842, 24.292], [9.752, 2.439, 20.632], [1.714, 2.506, 20.97], [8.03, 0.842, 22.905], [7.943, 6.194, 19.182], [3.101, 2.595, 24.708], [3.1, 6.097, 24.713], [8.791, 1.506, 12.865], [8.88, 1.076, 15.715], [7.03, 8.491, 15.006], [5.353, 5.015, 16.736], [5.815, 0.317, 10.439], [2.637, 8.654, 12.864], [9.211, 4.766, 19.835], [1.717, 7.205, 18.597], [8.894, 2.639, 17.662], [5.428, 6.979, 13.488], [1.159, 6.286, 17.019], [2.625, 0.476, 14.923], [4.432, 0.919, 18.792], [2.603, 5.408, 16.613], [4.259, 2.694, 20.727], [2.466, 2.14, 15.39], [10.386, 5.231, 16.095], [2.824, 9.459, 17.438], [4.293, 8.707, 10.862], [9.408, 7.019, 17.97]]}, "structure_after_r2SCAN": {"cell_angstrom": [10.5, 10.5, 30.0], "elements": "O Si Si O O Si Si O O Si O O O O O O Si Si O O O O O Si O O O O O Si O O Si Si Si O O O O O Si O Si O O Si O Si O O O O O O Si Si Si O Si O Si O O O O O Si Si Si O O O O O O O Hf O O Hf Hf O Hf O Hf O O Hf O O O Hf O O Hf O Hf O O Hf O O O O Hf O O O Hf Hf O O O Hf O Hf O Hf O O O Hf O Hf O Hf O O O Hf O O Hf O O Hf O Hf O O O Hf O O Ba O Ba Ba Ba Ba O O O O W O O O O W O Ba O O", "tags": "01110110100100100000110011110000010110001101001101000110001101001101100012212112121121211212222111121122221221122221211121122112121112212211212211111111111111111111", "positions_angstrom": [[3.617, 1.126, 7.409], [9.42, 4.572, 14.793], [8.734, 1.829, 15.941], [8.342, 0.976, 10.44], [2.63, 7.328, 5.582], [6.385, 6.139, 12.295], [2.613, 3.807, 12.341], [6.095, 4.151, 5.819], [7.935, 6.714, 12.409], [1.507, 3.139, 6.205], [9.418, 0.23, 6.036], [0.331, 1.267, 9.812], [2.141, 4.634, 5.966], [0.182, 6.115, 6.028], [6.009, 2.92, 10.222], [10.441, 2.784, 5.873], [6.279, 2.517, 6.009], [1.749, 6.162, 6.358], [7.219, 9.412, 6.888], [8.988, 1.961, 7.959], [1.552, 2.828, 11.594], [9.088, 2.965, 14.851], [2.459, 2.173, 5.308], [8.832, 9.543, 6.989], [6.478, 4.506, 12.345], [1.579, 0.212, 11.912], [1.398, 7.852, 9.83], [-0.012, 7.179, 12.845], [9.32, 8.074, 6.592], [2.61, 7.685, 8.678], [4.846, 8.746, 6.349], [6.202, 2.205, 7.608], [6.778, 5.261, 6.81], [9.074, 7.859, 12.187], [9.443, 6.507, 6.964], [1.884, 5.246, 12.625], [5.514, 1.99, 12.593], [1.699, 2.822, 7.8], [9.465, 6.393, 8.596], [7.808, 2.2, 5.558], [0.311, 5.631, 12.363], [5.932, 6.472, 10.755], [3.26, 8.761, 6.125], [10.634, 5.656, 10.752], [5.09, 1.649, 5.293], [9.194, 1.832, 6.334], [2.943, 1.491, 9.858], [1.611, 1.347, 10.81], [9.324, 9.931, 8.487], [9.435, 8.006, 10.617], [3.969, 6.852, 8.991], [2.619, 8.9, 7.603], [6.53, 4.688, 8.309], [8.646, 9.195, 12.908], [5.514, 3.337, 11.769], [3.077, 2.262, 8.436], [6.088, 8.315, 7.255], [6.265, 6.781, 6.765], [10.421, 6.987, 9.818], [2.015, 3.271, 18.548], [3.602, 1.123, 5.778], [4.008, 4.011, 11.583], [8.343, 5.433, 6.465], [1.749, 6.509, 7.966], [1.506, 1.411, 15.629], [9.845, 4.64, 13.179], [5.746, 3.326, 8.686], [9.34, 0.925, 9.209], [5.055, 7.557, 9.988], [5.972, 8.356, 8.888], [3.092, 10.142, 5.275], [4.138, 3.494, 8.536], [7.602, 0.632, 18.824], [0.899, 7.188, 22.373], [0.948, 8.94, 24.328], [6.899, 9.054, 20.687], [2.314, 8.938, 22.853], [4.726, 3.656, 18.537], [7.139, 1.706, 16.129], [7.562, 1.931, 22.872], [6.343, 7.187, 20.044], [6.151, 0.186, 22.383], [8.718, 2.289, 19.305], [2.097, 0.511, 18.329], [10.154, 3.682, 23.964], [8.007, 9.081, 17.172], [9.006, 8.935, 24.394], [1.09, 3.604, 20.21], [8.174, 5.393, 15.294], [8.674, 3.681, 22.585], [7.384, 3.723, 18.665], [7.562, 5.432, 22.871], [3.749, 8.936, 24.388], [9.008, 5.435, 24.393], [2.313, 1.937, 22.851], [4.625, 8.023, 19.345], [3.101, 6.981, 20.113], [8.638, 7.379, 19.596], [2.979, 3.132, 13.796], [7.566, 8.933, 22.867], [2.2, 8.889, 20.633], [7.393, 5.376, 20.674], [6.192, 1.931, 24.344], [6.147, 3.681, 22.385], [2.312, 5.438, 22.853], [3.428, 7.188, 22.569], [10.23, -0.441, 18.981], [8.677, 7.183, 22.58], [10.152, 7.184, 23.963], [5.85, 3.924, 20.202], [6.726, 6.295, 18.18], [6.148, 7.177, 22.385], [9.007, 1.931, 24.397], [10.154, 0.185, 23.962], [6.193, 5.43, 24.344], [10.908, 0.414, 17.116], [0.897, 3.686, 22.372], [6.192, 0.418, 20.26], [5.553, 9.371, 15.964], [4.149, 1.939, 16.378], [0.95, 1.937, 24.329], [3.606, 2.058, 18.84], [7.39, 2.065, 20.811], [4.895, 3.685, 23.966], [6.192, 8.934, 24.334], [9.538, 8.363, 18.112], [2.092, 5.325, 20.726], [3.431, 0.186, 22.567], [10.99, 9.052, 16.752], [4.896, 7.184, 23.966], [4.798, 5.712, 20.418], [1.942, 7.184, 15.521], [1.182, 0.17, 20.259], [3.427, 3.69, 22.57], [0.948, 5.435, 24.33], [6.552, 0.031, 17.111], [0.902, 0.191, 22.372], [4.897, 0.184, 23.964], [10.372, 1.802, 20.3], [2.345, 1.84, 20.673], [8.679, 0.184, 22.577], [8.529, 5.532, 18.803], [3.75, 1.936, 24.38], [3.75, 5.438, 24.385], [9.617, 1.069, 12.787], [9.459, 0.483, 15.452], [7.334, 7.86, 14.955], [5.773, 4.424, 16.421], [5.991, 0.21, 10.857], [2.7, 8.424, 12.866], [9.825, 4.146, 19.48], [2.202, 6.767, 18.265], [9.522, 2.059, 17.372], [5.474, 6.784, 13.419], [1.516, 5.931, 16.663], [3.537, 0.134, 14.279], [5.036, 0.305, 18.489], [2.865, 4.877, 16.433], [4.888, 2.04, 20.446], [3.13, 1.69, 14.958], [10.81, 4.875, 15.599], [3.421, 8.926, 17.181], [4.325, 8.634, 10.904], [10.104, 6.416, 17.609]]}, "run_times": ["melt and quench of 2 cells with the learned potential PET-MAD, 64 runs (164 atoms): 1,806 to 5,911 s each on 4 vCPUs (AMD EPYC, Intel Xeon).", "r²SCAN relaxation, 127 runs (164 atoms): 127 to 850 s each on 16 vCPUs (AMD EPYC, Intel Xeon).", "HSE06 single point, 4 runs (164 atoms): 457 to 719 s each on 16 vCPUs (AMD EPYC)."]}